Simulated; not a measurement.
{"formula": "CrN", "space_group": "Fm-3m", "property": "magnetic ground state among collinear orders", "method": {"name": "r²SCAN", "program": "dft", "known_error": "On insulators without a U in our tests, it told rightly whether a magnet has a net moment or is an antiferromagnet in 124 of 135, missed measured ordered moments by 0.4 μB on average, and gave an order to 9 of 22 that really have none."}, "notes": ["The moments are spins alone, and a site's is that within a sphere whose radius is about 0.4 of its atom's shortest bond."], "caution": "Some of these results are doubtful; see the notes after them.", "values": {"magnetic_order": "antiferromagnetic", "kind_of_order_is_decided_in_this_method": true, "net_moment_μB_per_formula_unit": 0.0, "site_moments_μB": {"Cr": [2.33, -2.33]}, "list_of_orders": [{"order": "spins opposed in 2/3 of the Cr–Cr pairs at 2.96 Å and 1/3 at 4.19 Å", "energy_meV_per_magnetic_atom": -209}, {"order": "spins opposed in half of the Cr–Cr pairs at 2.96 Å and all at 4.19 Å", "energy_meV_per_magnetic_atom": -202}, {"order": "spins opposed in 7/12 of the Cr–Cr pairs at 2.96 Å and half at 4.19 Å", "energy_meV_per_magnetic_atom": -198}, {"order": "the ground state's order (spins opposed in half of the Cr–Cr pairs at 2.96 Å and 2/3 at 4.19 Å)", "energy_meV_per_magnetic_atom": -190}, {"order": "parallel spins", "energy_meV_per_magnetic_atom": 0}]}, "structure": {"cell": {"a": 4.142}, "sites": [["Cr", "4a", 0, 0, 0], ["N", "4b", 0.5, 0.5, 0.5]], "relaxed_in": "r²SCAN", "starting_structure": "a measured one from the Crystallography Open Database"}, "measured": ["The measured magnetic order is antiferromagnetic, in alternating double ferromagnetic sheets, with an orthorhombic distortion, by neutron diffraction (Corliss et al., Physical Review, 1960).", "The measured ordered moment of its Cr atoms is 2.4 μB, in the orthorhombic phase below the Néel point, by neutron diffraction (Corliss et al., Physical Review, 1960).", "A real order can be non-collinear, or repeat over a longer distance than any of the few arrangements that are calculated.", "An ordered moment that is measured by neutrons includes the orbital part, and in an antiferromagnet is lowered by zero-point fluctuations of the spins, while a calculated one is the spin within a sphere."], "ground_state": {"method": "r²SCAN", "program": "dft", "energy_above_hull_meV_per_atom": 0}, "notes_on_the_results": {"notes": ["By their coarse meshes of k-points, the list's energies can be several meV off.", "Spins are opposed in half of the Cr–Cr pairs at 2.93 Å and in 2/3 at 4.14 Å. The spins form (110) layers 1.5 Å apart, two up and two down. The pairs that N bridges at over 140° are Cr–N–Cr at 4.14 Å (180°), 2/3 opposed.", "This is the lowest state found from nine collinear starts. The list's distances and energies, per Cr, are from rougher runs with fewer k-points, on the structure relaxed from parallel spins. With the two compared states relaxed and with the full k-points, this state lies 249 meV per Cr below parallel spins. The order that is lowest in the list ends 29 meV per Cr above this one. The list leaves out further states, from −176 up. In the list, the state at 0 is a metal.", "In its magnetic order, a distortion strains the crystal by up to 1.7% and shifts atoms by up to 0.08 Å, which is averaged out in the structure that is given.", "Calculated moments can open a gap as narrow as this crystal's in one that is really a metal, as r²SCAN's do in TaSe₂, though a real gap may also be wider."]}}